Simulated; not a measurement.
{"formula": "Cd2ScNbO6", "space_group": "P2_1/c", "property": "effective masses", "method": {"name": "r²SCAN without spin–orbit coupling or phonons, as the bare bands' conductivity masses, averaged over each edge's carriers at 300 K", "program": "The DFT code and BoltzTraP2 26.3.1", "known_error": "We have no test on bands as narrow as its holes', whose masses depend strongly on the functional, and whose real carriers often hop as small polarons, while in our tests the electrons' masses of 12 semiconductors were 8% off HSE06's."}, "notes": ["A carrier's mass is the harmonic mean over directions.", "The distance to the next band is the least at one k-point, among the states within 0.1 eV of the edge.", "The remaining notes are on the crystal's structure and ground state.", "In a wide-gap oxide of Ti, V, Nb, Ta, Mo or W, the gap in r²SCAN is typically 0 to 15% below the measured edge of absorption, by our tests."], "structure": {"cell": {"a": 5.434, "b": 5.593, "c": 9.554, "beta": 124.52}, "sites": [["Cd", "4e", 0.2605, 0.0459, 0.7501], ["Sc", "2a", 0, 0, 0], ["Nb", "2d", 0.5, 0, 0.5], ["O", "4e", 0.1515, 0.044, 0.2572], ["O", "4e", 0.2541, 0.6893, 0.0536], ["O", "4e", 0.3746, 0.2031, 0.0588]], "relaxed_in": "r²SCAN", "starting_structure": "a calculated one from the Alexandria database"}, "values": {"electron_mass_mₑ": 0.46, "electron_masses_by_direction_mₑ": {"at 2° from a": 0.33, "at 2° from the normal to the ab plane": 0.48, "along b": 0.7}, "electron_density_of_states_mass_mₑ": 0.45, "effective_density_of_conduction_states_at_300_K_per_cm3": 7.6e+18, "conduction_bottom_at": "Γ", "distance_to_the_next_conduction_band_eV": 0.17, "hole_mass_mₑ": 5.2, "hole_masses_by_direction_mₑ": {"at 12° from a": 3.9, "along b": 5.1, "at 12° from the normal to the ab plane": 7.8}, "hole_density_of_states_mass_mₑ": 7.0, "effective_density_of_valence_states_at_300_K_per_cm3": 4.6e+20, "valence_top_at": "Γ", "distance_to_the_next_valence_band_eV": 0.0}, "ground_state": {"method": "r²SCAN", "program": "dft", "energy_above_hull_meV_per_atom": 5, "magnetic_order": "none"}, "run_times": {"this_property": ["r²SCAN single point with band energies, 6 runs (20 atoms, 36 k-points): from 12 s (bands at 67 k-points) to 31 s (bands at 277 k-points) on 16 vCPUs (Intel Xeon), summing to 2.0 min.", "r²SCAN single point with band energies (20 atoms, 36 k-points, bands at 1 k-point): 15 s on 4 vCPUs (Intel Xeon).", "BoltzTraP2, band interpolation and Boltzmann transport (20 atoms, 12 bands, 717 irreducible k-points): 30 s on 4 vCPUs (AMD EPYC).", "Together these used 35 vCPU-minutes."]}}